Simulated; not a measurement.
{"formula": "CaRhBN", "space_group": "P4/nmm", "property": "Bader charges", "method": {"name": "r²SCAN, with Bader's analysis of the density", "program": "our DFT code", "known_error": "In our tests on over 100 crystals, our DFT code's and VASP's mean charges of an element differed by 0.01 e in the median, and by about 0.3 e at most, in perchlorates, where our DFT code's match a calculation with all the electrons."}, "notes": ["A Bader charge is not an oxidation state: in a salt it's usually smaller, and in an alloy it also counts how the atoms share the space.", "Our own script averages the atoms' charges, and gives any maximum of the density on a bond between two like atoms of a non-metal or metalloid to those atoms.", "Electrons between the atoms, as in an electride, count as an atom's unless the density has a maximum there."], "values": {"mean_charges_e": {"Ca": 1.51, "Rh": -0.38, "B": 0.97, "N": -2.1}, "mean_basin_volumes_Å3": {"Ca": 12.1, "Rh": 16.7, "B": 5.4, "N": 17.6}}, "structure": {"origin_choice": 2, "cell": {"a": 3.663, "c": 7.731}, "sites": [["Ca", "2c", 0.25, 0.25, 0.3442], ["Rh", "2a", 0.75, 0.25, 0], ["B", "2c", 0.25, 0.25, 0.832], ["N", "2c", 0.25, 0.25, 0.654]], "relaxed_in": "r²SCAN", "starting_structure": "a calculated one from the Alexandria database"}, "ground_state": {"method": "r²SCAN", "program": "our DFT code", "energy_above_hull_meV_per_atom": 14, "magnetic_order": "none"}, "run_times": {"this_property": ["Our DFT code, r²SCAN single point with Bader charges (8 atoms, 968 k-points): 20 s on 4 vCPUs (AMD EPYC)."]}}